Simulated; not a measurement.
{"series": "The ions of M(CO)4(N2), in the gas", "what_changes": "the central atom, M", "about": "These values are gathered from the members' own records, and the series may have further members that aren't given here. A pair of members is compared in the methods that have both. The methods disagree on it if two put it in opposite orders, each by more than any stated margin, and it's otherwise too close to tell if one is within that margin. Signs are counted likewise. A percentage is null where the mean size is within the margin. Agreement between methods doesn't show that they're right.", "quantities": [{"quantity": "the vertical ionisation energy, in eV", "methods_and_checks": ["Single points in PySCF, in a triple-zeta basis with diffuse functions (quadruple zeta for CCSD(T)), on ωB97X-D3(BJ) structures, with a shared spin–orbit shift and, unless the value is vertical, zero-point energy. A member may never have been made. The check that follows covers only the members that are marked as within it. On 24 measured vertical ionisation energies of transition metals' compounds (d⁰ and d¹⁰ halides and oxides, metallocenes and two carbonyls), ωB97M-V is off by a mean of 0.22 eV (2.3%), which passes the limit of 5% that was set beforehand, as do its trends."], "members": [{"member": "Cr(CO)4(N2)", "note": "It's within the check. ωB97M-V lies 0.32 eV outside the other functionals' range for this value, so the main value is unsure. In smaller compounds of transition metals where it did so, CCSD(T) usually lay towards the others.", "ωB97M-V": 7.68, "PBE0-D3(BJ)": 8.0, "r²SCAN-D4": 8.29, "B2GP-PLYP-D3(BJ)": 8.8}, {"member": "Mo(CO)4(N2)", "note": "It's within the check. ωB97M-V lies 0.34 eV outside the other functionals' range for this value, so the main value is unsure. In smaller compounds of transition metals where it did so, CCSD(T) usually lay towards the others.", "ωB97M-V": 7.98, "PBE0-D3(BJ)": 8.32, "r²SCAN-D4": 8.47, "B2GP-PLYP-D3(BJ)": 8.4}, {"member": "W(CO)4(N2)", "note": "ωB97M-V lies 0.37 eV outside the other functionals' range for this value, so the main value is unsure. In smaller compounds of transition metals where it did so, CCSD(T) usually lay towards the others.", "ωB97M-V": 7.86, "PBE0-D3(BJ)": 8.23, "r²SCAN-D4": 8.37, "B2GP-PLYP-D3(BJ)": 8.27}, {"member": "Fe(CO)4(N2)", "note": "The double hybrid lies 1.01 eV outside the other functionals' range for this value. Either side may be wrong, as where one determinant describes a species badly.", "ωB97M-V": 7.89, "PBE0-D3(BJ)": 8.15, "r²SCAN-D4": 8.46, "B2GP-PLYP-D3(BJ)": 9.48}, {"member": "Ru(CO)4(N2)", "ωB97M-V": 8.22, "PBE0-D3(BJ)": 8.41, "r²SCAN-D4": 8.51, "B2GP-PLYP-D3(BJ)": 8.62}], "agreement": {"margin": 0.05, "all methods": {"on_each_member's_sign": {"agree": 5, "disagree": 0}, "on_each_pair's_order": {"agree": 3, "disagree": 6, "too_close_to_tell": 1}}, "PBE0-D3(BJ) against ωB97M-V": {"on_each_member's_sign": {"agree": 5, "disagree": 0}, "on_each_pair's_order": {"agree": 9, "disagree": 0, "too_close_to_tell": 1}, "mean_difference": 0.296, "mean_absolute_difference_as_percent_of_the_mean_size": 3.7, "mean_absolute_difference_in_changes_between_members_as_percent_of_their_mean_size": 36.7}, "r²SCAN-D4 against ωB97M-V": {"on_each_member's_sign": {"agree": 5, "disagree": 0}, "on_each_pair's_order": {"agree": 6, "disagree": 0, "too_close_to_tell": 4}, "mean_difference": 0.494, "mean_absolute_difference_as_percent_of_the_mean_size": 6.2, "mean_absolute_difference_in_changes_between_members_as_percent_of_their_mean_size": 60.0}, "B2GP-PLYP-D3(BJ) against ωB97M-V": {"on_each_member's_sign": {"agree": 5, "disagree": 0}, "on_each_pair's_order": {"agree": 4, "disagree": 5, "too_close_to_tell": 1}, "mean_difference": 0.788, "mean_absolute_difference_as_percent_of_the_mean_size": 9.9, "mean_absolute_difference_in_changes_between_members_as_percent_of_their_mean_size": 257.5}}}, {"quantity": "the adiabatic ionisation energy, in eV", "methods_and_checks": ["Single points in PySCF, in a triple-zeta basis with diffuse functions (quadruple zeta for CCSD(T)), on ωB97X-D3(BJ) structures, with a shared spin–orbit shift and, unless the value is vertical, zero-point energy. A member may never have been made. Each ion has the lowest form that any start reached. Other isomers weren't searched for, and may lie lower. The check that follows covers only the members that are marked as within it. On 23 measured adiabatic ionisation energies of transition metals' compounds (small oxides, carbonyls, Cp compounds and three monofluorides), ωB97M-V is off by a mean of 0.22 eV (2.9%), which passes the limit of 5% that was set beforehand, as do its trends."], "members": [{"member": "Cr(CO)4(N2)", "note": "The methods disagree on the spin of Cr(CO)4(N2)⁺: the doublet is lower in r²SCAN-D4 and B2GP-PLYP-D3(BJ), by up to 0.19 eV. The relaxed Cr(CO)4(N2)⁺ is taken as the quartet in every method. ωB97M-V lies 0.57 eV outside the other functionals' range for this value, so the main value is unsure. In smaller compounds of transition metals where it did so, CCSD(T) usually lay towards the others. Its own record has more doubts.", "ωB97M-V": 6.92, "PBE0-D3(BJ)": 7.49, "r²SCAN-D4": 8.21, "B2GP-PLYP-D3(BJ)": 8.82}, {"member": "Mo(CO)4(N2)", "note": "ωB97M-V lies 0.46 eV outside the other functionals' range for this value, so the main value is unsure. In smaller compounds of transition metals where it did so, CCSD(T) usually lay towards the others.", "ωB97M-V": 7.65, "PBE0-D3(BJ)": 8.11, "r²SCAN-D4": 8.32, "B2GP-PLYP-D3(BJ)": 8.23}, {"member": "W(CO)4(N2)", "note": "ωB97M-V lies 0.46 eV outside the other functionals' range for this value, so the main value is unsure. In smaller compounds of transition metals where it did so, CCSD(T) usually lay towards the others.", "ωB97M-V": 7.7, "PBE0-D3(BJ)": 8.16, "r²SCAN-D4": 8.35, "B2GP-PLYP-D3(BJ)": 8.21}, {"member": "Fe(CO)4(N2)", "note": "ωB97M-V lies 0.40 eV outside the other functionals' range for this value, so the main value is unsure. In smaller compounds of transition metals where it did so, CCSD(T) usually lay towards the others. The double hybrid lies 1.05 eV outside the other functionals' range for this value. Either side may be wrong, as where one determinant describes a species badly.", "ωB97M-V": 6.9, "PBE0-D3(BJ)": 7.3, "r²SCAN-D4": 7.87, "B2GP-PLYP-D3(BJ)": 8.92}, {"member": "Ru(CO)4(N2)", "note": "ωB97M-V lies 0.35 eV outside the other functionals' range for this value, so the main value is unsure. In smaller compounds of transition metals where it did so, CCSD(T) usually lay towards the others.", "ωB97M-V": 7.1, "PBE0-D3(BJ)": 7.45, "r²SCAN-D4": 7.69, "B2GP-PLYP-D3(BJ)": 7.7}], "agreement": {"margin": 0.05, "all methods": {"on_each_member's_sign": {"agree": 5, "disagree": 0}, "on_each_pair's_order": {"agree": 2, "disagree": 7, "too_close_to_tell": 1}}, "PBE0-D3(BJ) against ωB97M-V": {"on_each_member's_sign": {"agree": 5, "disagree": 0}, "on_each_pair's_order": {"agree": 7, "disagree": 0, "too_close_to_tell": 3}, "mean_difference": 0.448, "mean_absolute_difference_as_percent_of_the_mean_size": 6.2, "mean_absolute_difference_in_changes_between_members_as_percent_of_their_mean_size": 21.5}, "r²SCAN-D4 against ωB97M-V": {"on_each_member's_sign": {"agree": 5, "disagree": 0}, "on_each_pair's_order": {"agree": 6, "disagree": 2, "too_close_to_tell": 2}, "mean_difference": 0.834, "mean_absolute_difference_as_percent_of_the_mean_size": 11.5, "mean_absolute_difference_in_changes_between_members_as_percent_of_their_mean_size": 73.8}, "B2GP-PLYP-D3(BJ) against ωB97M-V": {"on_each_member's_sign": {"agree": 5, "disagree": 0}, "on_each_pair's_order": {"agree": 2, "disagree": 6, "too_close_to_tell": 2}, "mean_difference": 1.12, "mean_absolute_difference_as_percent_of_the_mean_size": 15.5, "mean_absolute_difference_in_changes_between_members_as_percent_of_their_mean_size": 186.3}}}, {"quantity": "the adiabatic electron affinity, in eV", "methods_and_checks": ["Single points in PySCF, in a triple-zeta basis with diffuse functions (quadruple zeta for CCSD(T)), on ωB97X-D3(BJ) structures, with a shared spin–orbit shift and, unless the value is vertical, zero-point energy. A member may never have been made. Each ion has the lowest form that any start reached. Other isomers weren't searched for, and may lie lower. The check that follows covers only the members that are marked as within it. On 36 measured adiabatic electron affinities of transition metals' compounds (mostly oxides and carbonyls, with only two halides), ωB97M-V is off by a mean of 0.20 eV (9.8%), which passes the limit of 12% that was set beforehand, as do its trends."], "members": [{"member": "Cr(CO)4(N2)", "note": "In B2GP-PLYP-D3(BJ) the vertical affinity is above the adiabatic one, by up to 0.56 eV in electronic energy, which a method's own lowest structures and states couldn't give. These are single points on ωB97X-D3(BJ)'s, so at least one of the two values is poor there. In the reference determinant of B2GP-PLYP-D3(BJ), Cr(CO)4(N2)⁻ is a mixture of spins (⟨S²⟩ is 1.17, against 0.75 for a pure doublet), which makes B2GP-PLYP-D3(BJ) less sure.", "ωB97M-V": 1.64, "PBE0-D3(BJ)": 2.04, "r²SCAN-D4": 2.28, "B2GP-PLYP-D3(BJ)": 1.37}, {"member": "Mo(CO)4(N2)", "ωB97M-V": 1.56, "PBE0-D3(BJ)": 1.84, "r²SCAN-D4": 2.01, "B2GP-PLYP-D3(BJ)": 1.78}, {"member": "W(CO)4(N2)", "ωB97M-V": 1.87, "PBE0-D3(BJ)": 2.11, "r²SCAN-D4": 2.27, "B2GP-PLYP-D3(BJ)": 2.0}, {"member": "Fe(CO)4(N2)", "note": "Fe(CO)4(N2)⁻ has 1 stretched or broken Fe–N bond (4.20 Å). Without the long bond, its pieces are C4FeO4 (Hirshfeld charge -1.00) and N2 (Hirshfeld charge +0.00). So this value isn't comparable with an intact ion's. The double hybrid lies 1.41 eV outside the other functionals' range for this value. Either side may be wrong, as where one determinant describes a species badly. In the reference determinant of B2GP-PLYP-D3(BJ), Fe(CO)4(N2)⁻ is a mixture of spins (⟨S²⟩ is 1.72, against 0.75 for a pure doublet), which makes B2GP-PLYP-D3(BJ) less sure.", "ωB97M-V": 1.62, "PBE0-D3(BJ)": 1.78, "r²SCAN-D4": 1.94, "B2GP-PLYP-D3(BJ)": 0.22}, {"member": "Ru(CO)4(N2)", "note": "Ru(CO)4(N2)⁻ has 1 stretched or broken Ru–N bond (4.26 Å). Without the long bond, its pieces are C4O4Ru (Hirshfeld charge -0.99) and N2 (Hirshfeld charge -0.01). So this value isn't comparable with an intact ion's.", "ωB97M-V": 1.49, "PBE0-D3(BJ)": 1.63, "r²SCAN-D4": 1.76, "B2GP-PLYP-D3(BJ)": 1.71}], "agreement": {"margin": 0.05, "all methods": {"on_each_member's_sign": {"agree": 5, "disagree": 0}, "on_each_pair's_order": {"agree": 4, "disagree": 4, "too_close_to_tell": 2}}, "PBE0-D3(BJ) against ωB97M-V": {"on_each_member's_sign": {"agree": 5, "disagree": 0}, "on_each_pair's_order": {"agree": 8, "disagree": 1, "too_close_to_tell": 1}, "mean_difference": 0.244, "mean_absolute_difference_as_percent_of_the_mean_size": 14.9, "mean_absolute_difference_in_changes_between_members_as_percent_of_their_mean_size": 76.2}, "r²SCAN-D4 against ωB97M-V": {"on_each_member's_sign": {"agree": 5, "disagree": 0}, "on_each_pair's_order": {"agree": 7, "disagree": 1, "too_close_to_tell": 2}, "mean_difference": 0.416, "mean_absolute_difference_as_percent_of_the_mean_size": 25.4, "mean_absolute_difference_in_changes_between_members_as_percent_of_their_mean_size": 103.6}, "B2GP-PLYP-D3(BJ) against ωB97M-V": {"on_each_member's_sign": {"agree": 5, "disagree": 0}, "on_each_pair's_order": {"agree": 5, "disagree": 4, "too_close_to_tell": 1}, "mean_difference": -0.22, "mean_absolute_difference_as_percent_of_the_mean_size": 27.4, "mean_absolute_difference_in_changes_between_members_as_percent_of_their_mean_size": 444.0}}}, {"quantity": "the peak of the total cross section for ionisation by electrons, in Å²", "methods_and_checks": ["The binary-encounter-Bethe (BEB) model, on PySCF's Hartree–Fock orbitals with its threshold moved to DFT's ionisation energy, or on G₀W₀'s levels from ωB97X-D3(BJ). Both have core potentials beyond Ne. On 1 measured peak cross section of a transition metal's compound, BEB on Hartree–Fock's levels is off by 0.30 Å² (2.0%), but that is too few to judge."], "members": [{"member": "Cr(CO)4(N2)", "BEB on Hartree–Fock's levels": 16.4, "BEB on G₀W₀'s levels": 19.5}, {"member": "Mo(CO)4(N2)", "BEB on Hartree–Fock's levels": 18.4, "BEB on G₀W₀'s levels": 21.3}, {"member": "W(CO)4(N2)", "BEB on Hartree–Fock's levels": 18.6, "BEB on G₀W₀'s levels": 21.5}, {"member": "Fe(CO)4(N2)", "BEB on Hartree–Fock's levels": 15.7, "BEB on G₀W₀'s levels": 18.6}, {"member": "Ru(CO)4(N2)", "BEB on Hartree–Fock's levels": 17.6, "BEB on G₀W₀'s levels": 20.6}], "agreement": {"BEB on G₀W₀'s levels against BEB on Hartree–Fock's levels": {"on_each_member's_sign": {"agree": 5, "disagree": 0}, "on_each_pair's_order": {"agree": 10, "disagree": 0}, "mean_difference": 2.96, "mean_absolute_difference_as_percent_of_the_mean_size": 17.1, "mean_absolute_difference_in_changes_between_members_as_percent_of_their_mean_size": 6.4}}}, {"quantity": "the mean static electronic polarisability, in Å³", "methods_and_checks": ["ωB97M-V without its VV10 term, in PySCF, with all electrons in x2c-TZVPPall and diffuse functions. The polarisability is the electronic part alone, from the dipole in small static fields. The check that follows covers only the members that are marked as within it. On 16 measured polarisabilities (of hydrides, halides, three metallocenes and OsO4), ωB97M-V is off by a mean of 0.31 Å³ (3.6%), which passes the limit of 6% that was set beforehand, as do its trends."], "members": [{"member": "Cr(CO)4(N2)", "ωB97M-V": 17.0}, {"member": "Mo(CO)4(N2)", "ωB97M-V": 18.9}, {"member": "W(CO)4(N2)", "ωB97M-V": 19.8}, {"member": "Fe(CO)4(N2)", "ωB97M-V": 15.5}, {"member": "Ru(CO)4(N2)", "ωB97M-V": 16.8}]}]}